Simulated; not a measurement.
{"formula": "Al2TeS2", "space_group": "I4_1md", "property": "Pockels effect", "method": {"name": "r²SCAN perturbation theory for χ⁽²⁾, the Raman tensors and the Born charges, and r²SCAN+rVV10 finite displacements for the vibrations at Γ, in a clamped cell at 0 K and at low optical frequency", "program": "The DFT code for χ⁽²⁾, the Raman tensors and the refractive indices for the vibrations, the Born charges and the clamped permittivity for the crystal's structure, with our own scripts for combining those by Veithen, Gonze and Ghosez's formula", "known_error": "In our tests on ten bulk crystals with gaps over 1.5 eV in r²SCAN, a main entry was typically 16% from the measured one and 0.6 to 1.3 times it, but three or four times off against films of AlN and GaN, and other entries were rougher."}, "notes": ["r is in Voigt's notation, with x, y and z along a, b and c. Symmetry gives the entries that aren't listed, and all change sign in the inverted crystal.", "Each largest value is over all polarisations of the light and directions of the field. The field's sense, which isn't given, is the one that makes r positive, and its parts' signs follow that.", "A field E changes the refractive index n by −n³rE/2.", "The values leave out spin–orbit coupling.", "The remaining notes are on the crystal's structure and ground state.", "The gap in r²SCAN+rVV10 is typically 20 to 30% too narrow, by our tests."], "structure": {"cell": {"a": 7.061, "c": 10.098}, "sites": [["Al", "8b", 0, 0.2178, 0], ["Te", "4a", 0, 0, 0.5903], ["S", "8b", 0, 0.2592, 0.2234]], "relaxed_in": "r²SCAN+rVV10", "starting_structure": "a calculated one, made by putting other elements into a structure from the Materials Project or the Crystallography Open Database and relaxing it with the learned potential PET-OMat"}, "values": {"largest_r_pm_per_V": 0.56, "largest_n3r_pm_per_V": 6.58, "largest_n3r_over_the_permittivity_along_the_field_pm_per_V": 0.89, "of_the_largest_r": {"light_polarised": "at θ = 41° from z, at any φ", "field": "at θ = 57° from z and at the light's φ", "electrons_part_pm_per_V": -0.16, "ions_part_pm_per_V": 0.72, "clamped_permittivity_along_the_field": 7.52, "vibrations_that_give_most": [{"frequency_cm-1": 149, "part_pm_per_V": 0.49, "kinetic_energy": "42% on Te, 31% on S and 27% on Al"}, {"frequency_cm-1": 92, "part_pm_per_V": 0.46, "kinetic_energy": "37% on Te, 36% on Al and 27% on S"}, {"frequency_cm-1": 268, "part_pm_per_V": -0.35, "kinetic_energy": "68% on S and 27% on Al"}]}, "of_the_largest_n3r_over_the_permittivity": {"light_polarised": "at θ = 41° from z, at any φ", "field": "at θ = 47° from z and at the light's φ", "refractive_index": 2.272, "r_pm_per_V": 0.55, "electrons_part_pm_per_V": -0.13, "ions_part_pm_per_V": 0.69, "clamped_permittivity_along_the_field": 7.3, "vibrations_that_give_most": [{"frequency_cm-1": 149, "part_pm_per_V": 0.62, "kinetic_energy": "42% on Te, 31% on S and 27% on Al"}, {"frequency_cm-1": 268, "part_pm_per_V": -0.44, "kinetic_energy": "68% on S and 27% on Al"}]}, "r_pm_per_V": {"r51": -0.47, "r33": -0.39, "r13": -0.19}, "electrons_parts_pm_per_V": {"r51": 0.19, "r33": -0.16, "r13": 0.18}, "ions_parts_pm_per_V": {"r51": -0.67, "r33": -0.23, "r13": -0.38}, "refractive_indices_for_light_polarised": {"across c": 2.302, "along c": 2.25}}, "ground_state": {"method": "r²SCAN+rVV10", "program": "dft", "energy_above_hull_meV_per_atom": 0, "magnetic_order": "none"}, "notes_on_the_results": {"notes": ["The electrons' response keeps r²SCAN's own gap, which is about 3.1 eV on its k-mesh, though a mesh can miss the band edges. The cell is clamped, as above its acoustic resonances, so the part that a piezoelectric strain adds is left out.", "The product n³r is largest for about the same light and field as r.", "The structure was relaxed with older ones. The vibrations and the Born charges have the older ones too."]}, "run_times": {"this_property": ["r²SCAN+rVV10 finite-difference Γ-point phonons with their ground state (10 atoms, 75 k-points): 39 s on 16 vCPUs (AMD EPYC).", "r²SCAN DFPT permittivity and Born charges with their ground state (10 atoms, 75 k-points, further k-points of its own for the field's response): 16 s on 16 vCPUs (AMD EPYC).", "r²SCAN DFPT Raman tensors and χ⁽²⁾ with their ground state (10 atoms, 3×3×3 k-mesh, further k-points of its own for the field's response): 34 s on 16 vCPUs (Intel Xeon).", "Together these used 24 vCPU-minutes."]}}